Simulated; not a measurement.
{"formula": "Tl5PuSe4", "space_group": "C2/m", "property": "orbital make-up of the electronic states", "method": {"name": "r²SCAN+rVV10, with Löwdin's projections of the states", "program": "our DFT code", "known_error": "In our tests on 61 crystals, our DFT code and VASP agreed within 0.05 eV on a centre and 1 point on a share nine times in ten, but another choice of orbitals often changes a share by 10 to 60% of itself, and typically moves a centre by 0.1 eV, or by 0.3 for an early metal's d and 0.7 for a metal's p."}, "notes": ["Our DFT code projects the states on free atoms' orbitals, made orthogonal by Löwdin's method, and our own script averages over energy, so counts and shares are approximate.", "A shell's centre is the mean energy of the middle 80% of its filled states, over all its element's atoms, and its marks are the means around their 10% and 90% points. Its count includes its share of the bonds, so a formally empty shell has one too.", "Energies are from the valence-band top, and states are counted down to −12 eV, or −17 for Tl 6s, Tl 6p, Pu 6d and Se 4p. A shell may have gaps between its marks, so its centre is a mean and needn't be a level. Weight in a distant band can pull a mark far out, and the centre too.", "In reality the 5f states of Pu are much changed by spin–orbit coupling and by correlation, which are left out, so their figures are only a rough guide.", "The shares of the highest filled and the lowest empty state are means over any states that are degenerate with them. Those within 0.3 eV can differ, since a flatter band nearby can outweigh that state.", "The rest of the states lies in shells that aren't named, such as most elements' outer s, or in no orbital, as between the atoms. Most metals' empty p shells aren't projected on, so their neighbours' counts and shares take in part of that weight.", "The d shell of Pu is wide enough to take in part of the neighbours' states, so its weight in the filled states can be too high.", "These states are calculated without spin–orbit coupling, which would split Se 4p and Tl 6p, and could mix or swap the make-up of the band edges.", "The remaining notes are on the crystal's structure and ground state.", "A partly filled 5f shell has several states in r²SCAN, and a calculation can end in one that is up to 0.1 eV per atom above the lowest, with another gap and another ranking of the magnetic orders.", "r²SCAN puts the filled 5f levels of plutonium too high and the empty ones too low, so the real gap may be much wider than r²SCAN's.", "The ground state's band edges weren't searched for again with spin–orbit coupling, so its gap with that may be too wide. The ground state's two gaps alone don't show whether spin–orbit coupling has inverted the bands.", "With spin–orbit coupling a gap in r²SCAN+rVV10 is usually too narrow, unless the bands are inverted, so it needn't be nearer the real one than the gap without.", "r²SCAN+rVV10 can choose the wrong magnetic order, or give one to a crystal that really has none."], "caution": "The crystal's structure or ground state is in some doubt; see the notes after the results.", "structure": {"cell": {"a": 18.636, "b": 4.358, "c": 8.414, "beta": 115.79}, "sites": [["Tl", "2a", 0, 0, 0], ["Tl", "4i", 0.2918, 0, 0.1857], ["Tl", "4i", 0.3511, 0, 0.7203], ["Pu", "2c", 0, 0, 0.5], ["Se", "4i", 0.1622, 0, 0.5352], ["Se", "4i", 0.4581, 0, 0.2399]], "relaxed_in": "r²SCAN+rVV10", "starting_structure": "a calculated one from the Alexandria database"}, "values": {"filled_shells": {"Tl 6s": {"electrons_per_atom": 1.7, "centre_eV": -5.15, "lower_mark_eV": -6.9, "upper_mark_eV": -1.4}, "Tl 6p": {"electrons_per_atom": 1.1, "centre_eV": null, "lower_mark_eV": null, "upper_mark_eV": -1.4}, "Pu 6d": {"electrons_per_atom": 2.0, "centre_eV": null, "lower_mark_eV": null, "upper_mark_eV": -1.4}, "Pu 5f": {"electrons_per_atom": 5.3, "centre_eV": -0.5, "lower_mark_eV": -1.7, "upper_mark_eV": 0.0}, "Se 4p": {"electrons_per_atom": 4.5, "centre_eV": -2.3, "lower_mark_eV": -4.9, "upper_mark_eV": -1.1}}, "shares_within_0.3_eV_of_the_valence_band_top_percent": {"Pu 5f": 86, "Se 4p": 9, "Tl 6p": 2, "Tl 6s": 1, "Pu 6d": 1, "the rest": 1}, "shares_within_0.3_eV_of_the_conduction_band_bottom_percent": {"Tl 6p": 71, "Se 4p": 9, "Pu 5f": 6, "Tl 6s": 5, "Pu 6d": 1, "the rest": 8}, "shares_of_the_highest_filled_state_percent": {"Pu 5f": 98, "Se 4p": 1}, "shares_of_the_lowest_empty_state_percent": {"Tl 6p": 76, "Se 4p": 7, "Pu 5f": 4, "Tl 6s": 3, "Pu 6d": 1, "the rest": 10}}, "ground_state": {"method": "r²SCAN+rVV10", "program": "our DFT code", "energy_above_hull_meV_per_atom": 16, "magnetic_order": "antiferromagnetic"}, "notes_on_the_results": {"notes": ["Part of Tl 6p lies far down, among the s bands, which pull its lower mark down to −11.8 eV, and can pull its centre too, which comes out at −3.99 eV, so neither is given as a value.", "Part of Pu 6d lies far down, among the s bands, which pull its lower mark down to −12.8 eV, and can pull its centre too, which comes out at −4.49 eV, so neither is given as a value.", "The remaining notes are on the crystal's structure and ground state.", "The ground state's moments on plutonium are the spins alone, without the orbital moments that spin–orbit coupling brings. The real moments on plutonium, and their order, may be quite different, or they may vanish."]}, "run_times": {"this_property": ["Our DFT code, r²SCAN+rVV10 single point with density of states (20 atoms, 4×4×4 k-mesh, 392-point k-mesh for the density of states, spin-polarised): 4.7 min on 16 vCPUs (Intel Xeon)."]}}